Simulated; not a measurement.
{"material": "amorphous B₂Hf₂O₇ on InAs", "family": "amorphous insulators on silicon, germanium and other cubic channels", "design": {"channel": "InAs", "host": "B", "guest": "Hf", "share": 0.5, "nitrogen": 0}, "what": "one periodic stack of amorphous B₂Hf₂O₇ and InAs(001), with two interfaces", "formula": "Hf30In48As40B30O117", "method": "A stack is periodic, with two abrupt interfaces on InAs(001), and has no native oxide, interlayer, hydrogen or fixed charge. Both of the channel's faces end in In. The insulator has just enough extra anions to take the electrons of the faces' cut bonds. The insulator was melted and quenched between the faces by the learned potential PET-MAD, with every mass set to 25 u, under restraints that keep the channel whole, its back bonds free of anions, the anions apart and the film unpolarised. Then r²SCAN relaxed it for up to about eight steps at one k-point, with the channel's inner planes held, and lined up the two sides by the potentials at their atoms. The insulator's edges are medians over 6 cells of the glass alone, which PET-MAD quenched and r²SCAN relaxed. They are from PBE0 with 1/ε∞ of exact exchange, in one snapshot of PET-MAD's zero-point and 300 K vibrations. The channel's edges are HSE06's at r²SCAN's lattice, with the valence edge raised as spin–orbit coupling raises r²SCAN's. The code is our DFT code, but for the channel's lattice and spin–orbit shift and the glass's ε∞, which are VASP's.", "check_against_measurements": {"summary": "This method failed its check, against internal photoemission from one group on 12 channels and photoemission from seven groups on silicon. Between channels, a change in the insulator's conduction edge over the channel's valence edge was 0.68 eV off (root mean square), where 0.5 was allowed and predicting no change gives 0.70. A change of insulator was 0.69 eV off for electrons, against 0.64, and 0.87 for holes, against 0.92. Without silica, both were about twice as far off as predicting no change. Against internal photoemission, the conduction edges of insulators other than silica lay 0.5 eV too low on silicon, on average, and 0.5 eV too high on germanium. Barriers for holes were 0.7 eV too high on average, and Al₂O₃'s and HfO₂'s on silicon 0.9 to 2.3 eV too high. Nine of the alloy channels weren't compared, SiGe among them. The channel's gap, which the barrier for electrons subtracts, is unchecked, as are the density, the permittivity and the bonds.", "properties": {}}, "caveats": ["The potential feels no long-range field, and it sets where the ions near the interface end up, and so the interface's dipole. Melting eight pairs again in r²SCAN moved their mean barriers by up to 0.7 eV, and the standard errors leave that out.", "A stack has a gap if r²SCAN gives it over 0.3 eV at its one k-point. The others are averaged in, and the mean is unsound if they are the majority.", "By our own rule, a cell is partly crystallised if its cations' strongest Bragg peak is over half a perfect crystal's. Glassy ones have 0.15 to 0.4 of it, and some lie between.", "The hybrid's gaps of these glasses can miss those of real films by about 2 eV either way. Silica's is 9.9 eV against a measured 8.9 (Afanas'ev and Stesmans, 2000)."], "this_stack": {"electron_barrier_ev": 4.047, "hole_barrier_ev": 3.041, "r2scan_gap_at_one_k_point_ev": 1.33}, "mean_of_all_stacks": {"electron_barrier_ev": 4.048, "hole_barrier_ev": 3.04, "percent_with_a_gap": 100.0}, "partly_crystallised": false, "strongest_bragg_peak_of_the_cations": 0.18, "mean_atom_of_the_channel_faces": {"bonds_to_insulator_anions": 2.5, "bonds_to_insulator_cations": 0.188, "bonds_along_the_face": 0.0, "share_with_under_four_bonds": 0.0}, "largest_force_left_ev_angstrom": 0.042, "quench_ps": 13.8, "structure_from_learned_potential": {"lattice_angstrom": [[12.219, 0.0, 0.0], [0.0, 12.219, 0.0], [0.0, 0.0, 31.891]], "sites_fractional": [["In", 0.0235, 0.0306, 0.4792], ["In", 0.2612, 0.2492, 0.4762], ["In", 0.9899, 0.4928, 0.4848], ["In", 0.2224, 0.7433, 0.465], ["In", 0.5486, 0.037, 0.4804], ["In", 0.7448, 0.2568, 0.4632], ["In", 0.4997, 0.4712, 0.4876], ["In", 0.7928, 0.7806, 0.4834], ["As", 0.1257, 0.3809, 0.4346], ["As", 0.3914, 0.1254, 0.4308], ["As", 0.1208, 0.8943, 0.4246], ["As", 0.3827, 0.6217, 0.4365], ["As", 0.6129, 0.3872, 0.4235], ["As", 0.8842, 0.1276, 0.4286], ["As", 0.6391, 0.8789, 0.4369], ["As", 0.8821, 0.6296, 0.4342], ["In", 0.0087, 0.2583, 0.3829], ["In", 0.2613, 0.009, 0.3817], ["In", 0.0001, 0.7517, 0.3823], ["In", 0.2526, 0.5031, 0.385], ["In", 0.4971, 0.2501, 0.3799], ["In", 0.7537, 0.0, 0.3831], ["In", 0.5025, 0.7519, 0.3862], ["In", 0.756, 0.5095, 0.3832], ["As", 0.125, 0.125, 0.3352], ["As", 0.375, 0.375, 0.3352], ["As", 0.125, 0.625, 0.3352], ["As", 0.375, 0.875, 0.3352], ["As", 0.625, 0.125, 0.3352], ["As", 0.875, 0.375, 0.3352], ["As", 0.625, 0.625, 0.3352], ["As", 0.875, 0.875, 0.3352], ["In", 0.0, 0.0, 0.2874], ["In", 0.25, 0.25, 0.2874], ["In", 0.0, 0.5, 0.2874], ["In", 0.25, 0.75, 0.2874], ["In", 0.5, 0.0, 0.2874], ["In", 0.75, 0.25, 0.2874], ["In", 0.5, 0.5, 0.2874], ["In", 0.75, 0.75, 0.2874], ["As", 0.125, 0.375, 0.2395], ["As", 0.375, 0.125, 0.2395], ["As", 0.125, 0.875, 0.2395], ["As", 0.375, 0.625, 0.2395], ["As", 0.625, 0.375, 0.2395], ["As", 0.875, 0.125, 0.2395], ["As", 0.625, 0.875, 0.2395], ["As", 0.875, 0.625, 0.2395], ["In", 0.0, 0.25, 0.1916], ["In", 0.25, 0.0, 0.1916], ["In", 0.0, 0.75, 0.1916], ["In", 0.25, 0.5, 0.1916], ["In", 0.5, 0.25, 0.1916], ["In", 0.75, 0.0, 0.1916], ["In", 0.5, 0.75, 0.1916], ["In", 0.75, 0.5, 0.1916], ["As", 0.125, 0.125, 0.1437], ["As", 0.375, 0.375, 0.1437], ["As", 0.125, 0.625, 0.1437], ["As", 0.375, 0.875, 0.1437], ["As", 0.625, 0.125, 0.1437], ["As", 0.875, 0.375, 0.1437], ["As", 0.625, 0.625, 0.1437], ["As", 0.875, 0.875, 0.1437], ["In", 0.0062, 0.9894, 0.0957], ["In", 0.2593, 0.2442, 0.0973], ["In", 0.0007, 0.4987, 0.0986], ["In", 0.2426, 0.76, 0.0951], ["In", 0.4985, 0.0009, 0.0941], ["In", 0.7474, 0.2499, 0.096], ["In", 0.4971, 0.5043, 0.0949], ["In", 0.7478, 0.7525, 0.0956], ["As", 0.1446, 0.3882, 0.0546], ["As", 0.3747, 0.1276, 0.0442], ["As", 0.1377, 0.8942, 0.0414], ["As", 0.3736, 0.6392, 0.0493], ["As", 0.6205, 0.3732, 0.0486], ["As", 0.87, 0.1124, 0.0512], ["As", 0.6329, 0.8835, 0.0442], ["As", 0.8721, 0.6177, 0.0514], ["In", 0.0109, 0.2513, 0.0237], ["In", 0.2389, 0.0844, 0.9792], ["In", 0.0218, 0.7323, 0.0133], ["In", 0.2528, 0.5159, 0.9997], ["In", 0.4946, 0.2628, 0.9943], ["In", 0.7411, 0.0189, 0.9932], ["In", 0.4803, 0.7827, 0.0024], ["In", 0.7589, 0.4848, 0.0028], ["O", 0.5154, 0.5342, 0.9055], ["Hf", 0.672, 0.4437, 0.9025], ["B", 0.6073, 0.2188, 0.745], ["O", 0.5929, 0.0902, 0.5869], ["B", 0.3162, 0.4134, 0.6619], ["O", 0.1398, 0.6282, 0.9748], ["O", 0.8141, 0.421, 0.9375], ["B", 0.3768, 0.3238, 0.5487], ["Hf", 0.7083, 0.9942, 0.7636], ["O", 0.8068, 0.0972, 0.6259], ["O", 0.7343, 0.7606, 0.5479], ["Hf", 0.0785, 0.1754, 0.7852], ["Hf", 0.6892, 0.5868, 0.665], ["Hf", 0.6548, 0.615, 0.5687], ["O", 0.3764, 0.3627, 0.505], ["O", 0.0463, 0.7037, 0.5683], ["O", 0.1451, 0.1405, 0.5004], ["O", 0.6419, 0.5462, 0.958], ["O", 0.3318, 0.8181, 0.8697], ["B", 0.7831, 0.7788, 0.588], ["Hf", 0.8858, 0.8384, 0.9134], ["O", 0.0693, 0.3109, 0.8323], ["O", 0.3749, 0.3997, 0.9797], ["O", 0.5036, 0.5829, 0.5404], ["O", 0.2662, 0.9806, 0.9261], ["O", 0.0209, 0.0368, 0.5499], ["B", 0.4072, 0.7639, 0.8464], ["B", 0.3771, 0.9508, 0.9363], ["Hf", 0.6536, 0.0915, 0.6475], ["O", 0.2709, 0.6749, 0.7354], ["Hf", 0.8456, 0.7358, 0.7474], ["O", 0.0865, 0.1713, 0.9698], ["O", 0.2095, 0.0377, 0.6783], ["O", 0.9968, 0.1615, 0.623], ["O", 0.9584, 0.3009, 0.7736], ["B", 0.3793, 0.2305, 0.8535], ["O", 0.1784, 0.5109, 0.8219], ["Hf", 0.1159, 0.7186, 0.7358], ["O", 0.7381, 0.5556, 0.5187], ["Hf", 0.1852, 0.8775, 0.8807], ["O", 0.1329, 0.8859, 0.6031], ["O", 0.0066, 0.7538, 0.7892], ["O", 0.8702, 0.8451, 0.5935], ["Hf", 0.2042, 0.4244, 0.8782], ["O", 0.3822, 0.1398, 0.8789], ["O", 0.579, 0.9064, 0.7719], ["Hf", 0.4033, 0.5621, 0.5918], ["O", 0.2118, 0.3783, 0.9411], ["O", 0.7546, 0.1811, 0.9183], ["B", 0.2374, 0.9365, 0.6017], ["B", 0.4468, 0.5634, 0.6858], ["O", 0.4572, 0.8061, 0.812], ["O", 0.9664, 0.2935, 0.9321], ["O", 0.5431, 0.6138, 0.6202], ["O", 0.7178, 0.4109, 0.6811], ["Hf", 0.3914, 0.1421, 0.771], ["O", 0.4789, 0.2624, 0.5587], ["O", 0.9474, 0.0967, 0.8192], ["O", 0.4941, 0.6823, 0.9522], ["Hf", 0.829, 0.3919, 0.6298], ["Hf", 0.144, 0.7175, 0.622], ["O", 0.3585, 0.5237, 0.661], ["B", 0.55, 0.5948, 0.9418], ["O", 0.4435, 0.0055, 0.5272], ["Hf", 0.0614, 0.6632, 0.9214], ["O", 0.4449, 0.6611, 0.7041], ["O", 0.4637, 0.9883, 0.9133], ["O", 0.2502, 0.0313, 0.5792], ["O", 0.6287, 0.3535, 0.8565], ["O", 0.4414, 0.6596, 0.8569], ["O", 0.824, 0.3934, 0.4923], ["O", 0.7631, 0.9865, 0.7], ["O", 0.1912, 0.2137, 0.6265], ["O", 0.9621, 0.6605, 0.7101], ["O", 0.9978, 0.1168, 0.9061], ["O", 0.8112, 0.2232, 0.8365], ["O", 0.7895, 0.2973, 0.5832], ["Hf", 0.4079, 0.9504, 0.6728], ["O", 0.1235, 0.9585, 0.8348], ["Hf", 0.0302, 0.6159, 0.829], ["B", 0.106, 0.7053, 0.5308], ["Hf", 0.8129, 0.3009, 0.7344], ["O", 0.0741, 0.3084, 0.5557], ["O", 0.8196, 0.4539, 0.756], ["B", 0.9128, 0.0973, 0.6365], ["B", 0.9585, 0.6052, 0.672], ["O", 0.9085, 0.9248, 0.8613], ["O", 0.1489, 0.8081, 0.523], ["Hf", 0.0008, 0.878, 0.558], ["O", 0.335, 0.2234, 0.9566], ["B", 0.0182, 0.3961, 0.57], ["O", 0.7506, 0.0541, 0.8224], ["B", 0.1617, 0.4921, 0.7804], ["Hf", 0.6352, 0.2116, 0.8294], ["O", 0.3604, 0.415, 0.5768], ["O", 0.2033, 0.4059, 0.7594], ["O", 0.4062, 0.1026, 0.6352], ["Hf", 0.0896, 0.9532, 0.7004], ["B", 0.8017, 0.6587, 0.882], ["O", 0.9253, 0.8762, 0.5027], ["B", 0.8641, 0.5062, 0.7875], ["O", 0.3032, 0.3083, 0.86], ["Hf", 0.9965, 0.9266, 0.7996], ["O", 0.7254, 0.6844, 0.7123], ["O", 0.8963, 0.3602, 0.9972], ["O", 0.2738, 0.6554, 0.5964], ["O", 0.9304, 0.7126, 0.9569], ["O", 0.2969, 0.2275, 0.5494], ["B", 0.837, 0.1376, 0.8064], ["O", 0.6109, 0.3054, 0.9418], ["O", 0.9179, 0.6759, 0.8751], ["O", 0.1176, 0.6271, 0.501], ["B", 0.019, 0.1927, 0.9353], ["Hf", 0.0692, 0.2941, 0.6563], ["O", 0.9206, 0.866, 0.7072], ["B", 0.8661, 0.9537, 0.6916], ["O", 0.8603, 0.6163, 0.7937], ["O", 0.7544, 0.7487, 0.8991], ["O", 0.3208, 0.8879, 0.6226], ["B", 0.4199, 0.5773, 0.8835], ["O", 0.9958, 0.3975, 0.6144], ["Hf", 0.3013, 0.1782, 0.6728], ["Hf", 0.1337, 0.159, 0.5653], ["Hf", 0.8522, 0.0838, 0.8813], ["B", 0.7398, 0.4453, 0.5126], ["Hf", 0.4155, 0.1072, 0.5717], ["B", 0.8937, 0.356, 0.9541], ["O", 0.5885, 0.1228, 0.7704], ["O", 0.3698, 0.8343, 0.7132], ["O", 0.1313, 0.7963, 0.6787], ["Hf", 0.6455, 0.2407, 0.5633], ["Hf", 0.5631, 0.3355, 0.6803], ["O", 0.5041, 0.2627, 0.7317], ["O", 0.3931, 0.0746, 0.7133], ["O", 0.6689, 0.297, 0.7695], ["O", 0.9423, 0.0168, 0.6672], ["B", 0.9859, 0.3548, 0.8101], ["O", 0.61, 0.2553, 0.6304], ["O", 0.6715, 0.2008, 0.7038], ["O", 0.6593, 0.1575, 0.5064], ["O", 0.4146, 0.9943, 0.796], ["O", 0.1287, 0.7177, 0.8633], ["O", 0.6451, 0.3871, 0.5243], ["O", 0.541, 0.5037, 0.6891], ["O", 0.5726, 0.1052, 0.8713], ["O", 0.8196, 0.9741, 0.937], ["O", 0.1164, 0.257, 0.7202], ["O", 0.3871, 0.8986, 0.9732], ["O", 0.0301, 0.0445, 0.7508], ["B", 0.2088, 0.3149, 0.735], ["O", 0.8198, 0.1442, 0.7622], ["O", 0.3056, 0.265, 0.7288], ["O", 0.3947, 0.333, 0.6596], ["B", 0.3592, 0.7261, 0.7185], ["O", 0.0533, 0.604, 0.6494], ["O", 0.5647, 0.9639, 0.6638], ["B", 0.4735, 0.0773, 0.8865], ["O", 0.7524, 0.5634, 0.8737], ["O", 0.9065, 0.3032, 0.6798], ["O", 0.1298, 0.8745, 0.7531], ["O", 0.0638, 0.8384, 0.9216], ["B", 0.4802, 0.9051, 0.7933], ["O", 0.4529, 0.2364, 0.8202], ["O", 0.8645, 0.5545, 0.6595], ["O", 0.9789, 0.4796, 0.5481], ["O", 0.2085, 0.3965, 0.6664], ["O", 0.7324, 0.7143, 0.6176], ["B", 0.3048, 0.3311, 0.9573], ["O", 0.718, 0.5016, 0.6059], ["O", 0.0667, 0.5226, 0.8895], ["O", 0.8253, 0.8794, 0.7783], ["O", 0.2334, 0.1515, 0.7909], ["O", 0.088, 0.5664, 0.7649], ["O", 0.3221, 0.5308, 0.8907], ["B", 0.6668, 0.2064, 0.9424], ["O", 0.9388, 0.458, 0.8174], ["O", 0.6278, 0.1365, 0.9737]]}, "structure_after_r2scan": {"lattice_angstrom": [[12.219, 0.0, 0.0], [0.0, 12.219, 0.0], [0.0, 0.0, 31.891]], "sites_fractional": [["In", 0.0192, 0.0198, 0.4798], ["In", 0.2547, 0.2407, 0.4775], ["In", 0.9861, 0.484, 0.4865], ["In", 0.2203, 0.7368, 0.466], ["In", 0.5446, 0.0304, 0.4797], ["In", 0.7423, 0.2505, 0.4629], ["In", 0.4966, 0.4601, 0.4891], ["In", 0.7875, 0.7709, 0.4843], ["As", 0.1238, 0.376, 0.4354], ["As", 0.3877, 0.1215, 0.4312], ["As", 0.1199, 0.8879, 0.4251], ["As", 0.3819, 0.6169, 0.4381], ["As", 0.6105, 0.3832, 0.4239], ["As", 0.8835, 0.1225, 0.429], ["As", 0.6374, 0.8726, 0.4367], ["As", 0.8807, 0.6234, 0.4351], ["In", 0.0064, 0.2556, 0.3834], ["In", 0.2584, 0.0056, 0.3821], ["In", 0.9966, 0.7479, 0.383], ["In", 0.2506, 0.5007, 0.3859], ["In", 0.4939, 0.2468, 0.3803], ["In", 0.7512, 0.9971, 0.3836], ["In", 0.4991, 0.7482, 0.3866], ["In", 0.7535, 0.5068, 0.3838], ["As", 0.125, 0.125, 0.3352], ["As", 0.375, 0.375, 0.3352], ["As", 0.125, 0.625, 0.3352], ["As", 0.375, 0.875, 0.3352], ["As", 0.625, 0.125, 0.3352], ["As", 0.875, 0.375, 0.3352], ["As", 0.625, 0.625, 0.3352], ["As", 0.875, 0.875, 0.3352], ["In", 0.0, 0.0, 0.2874], ["In", 0.25, 0.25, 0.2874], ["In", 0.0, 0.5, 0.2874], ["In", 0.25, 0.75, 0.2874], ["In", 0.5, 0.0, 0.2874], ["In", 0.75, 0.25, 0.2874], ["In", 0.5, 0.5, 0.2874], ["In", 0.75, 0.75, 0.2874], ["As", 0.125, 0.375, 0.2395], ["As", 0.375, 0.125, 0.2395], ["As", 0.125, 0.875, 0.2395], ["As", 0.375, 0.625, 0.2395], ["As", 0.625, 0.375, 0.2395], ["As", 0.875, 0.125, 0.2395], ["As", 0.625, 0.875, 0.2395], ["As", 0.875, 0.625, 0.2395], ["In", 0.0, 0.25, 0.1916], ["In", 0.25, 0.0, 0.1916], ["In", 0.0, 0.75, 0.1916], ["In", 0.25, 0.5, 0.1916], ["In", 0.5, 0.25, 0.1916], ["In", 0.75, 0.0, 0.1916], ["In", 0.5, 0.75, 0.1916], ["In", 0.75, 0.5, 0.1916], ["As", 0.125, 0.125, 0.1437], ["As", 0.375, 0.375, 0.1437], ["As", 0.125, 0.625, 0.1437], ["As", 0.375, 0.875, 0.1437], ["As", 0.625, 0.125, 0.1437], ["As", 0.875, 0.375, 0.1437], ["As", 0.625, 0.625, 0.1437], ["As", 0.875, 0.875, 0.1437], ["In", 0.0054, 0.9904, 0.0945], ["In", 0.2605, 0.2422, 0.0969], ["In", 0.0013, 0.4973, 0.098], ["In", 0.2442, 0.7588, 0.0943], ["In", 0.5005, 0.998, 0.0936], ["In", 0.7463, 0.2502, 0.0951], ["In", 0.5003, 0.5003, 0.0948], ["In", 0.7501, 0.7499, 0.0954], ["As", 0.1445, 0.3849, 0.0537], ["As", 0.3705, 0.118, 0.0448], ["As", 0.1355, 0.8904, 0.0394], ["As", 0.3736, 0.6324, 0.0491], ["As", 0.6162, 0.3675, 0.0464], ["As", 0.8676, 0.1122, 0.0496], ["As", 0.6323, 0.8764, 0.0433], ["As", 0.8701, 0.6136, 0.0503], ["In", 0.01, 0.2504, 0.0213], ["In", 0.2297, 0.0642, 0.9801], ["In", 0.0209, 0.7253, 0.0109], ["In", 0.2552, 0.509, 0.9989], ["In", 0.4861, 0.2506, 0.993], ["In", 0.7395, 0.013, 0.9923], ["In", 0.4804, 0.7726, 0.0008], ["In", 0.7564, 0.4799, 0.0009], ["O", 0.5049, 0.5174, 0.9053], ["Hf", 0.6618, 0.4285, 0.901], ["B", 0.5993, 0.1953, 0.7428], ["O", 0.5904, 0.0753, 0.5853], ["B", 0.3113, 0.3982, 0.6634], ["O", 0.1371, 0.6168, 0.974], ["O", 0.8043, 0.4058, 0.9356], ["B", 0.3742, 0.3108, 0.549], ["Hf", 0.7027, 0.9743, 0.7634], ["O", 0.8024, 0.0844, 0.6252], ["O", 0.7289, 0.7501, 0.5487], ["Hf", 0.072, 0.1586, 0.7844], ["Hf", 0.6836, 0.5687, 0.6656], ["Hf", 0.6499, 0.6038, 0.5697], ["O", 0.3721, 0.352, 0.5056], ["O", 0.0399, 0.6939, 0.5679], ["O", 0.1416, 0.1282, 0.5011], ["O", 0.635, 0.5351, 0.9564], ["O", 0.3269, 0.8006, 0.8693], ["B", 0.7777, 0.7668, 0.5888], ["Hf", 0.8791, 0.8206, 0.9131], ["O", 0.0637, 0.2963, 0.832], ["O", 0.3614, 0.3827, 0.9775], ["O", 0.498, 0.5713, 0.5422], ["O", 0.2601, 0.9634, 0.9255], ["O", 0.0156, 0.0266, 0.5505], ["B", 0.3982, 0.7427, 0.8453], ["B", 0.3712, 0.937, 0.9357], ["Hf", 0.6488, 0.0734, 0.646], ["O", 0.2687, 0.6623, 0.7394], ["Hf", 0.8421, 0.7179, 0.7467], ["O", 0.0772, 0.1565, 0.9697], ["O", 0.1976, 0.0265, 0.6772], ["O", 0.9932, 0.1476, 0.6239], ["O", 0.9469, 0.2825, 0.7748], ["B", 0.3724, 0.2136, 0.8517], ["O", 0.1731, 0.4951, 0.8218], ["Hf", 0.1135, 0.7025, 0.7363], ["O", 0.7318, 0.547, 0.5187], ["Hf", 0.1795, 0.8581, 0.8807], ["O", 0.1257, 0.8751, 0.604], ["O", 0.0034, 0.7356, 0.789], ["O", 0.8646, 0.8335, 0.5944], ["Hf", 0.1931, 0.4024, 0.877], ["O", 0.3762, 0.1248, 0.8781], ["O", 0.5751, 0.8841, 0.7724], ["Hf", 0.3991, 0.5479, 0.5935], ["O", 0.1985, 0.3519, 0.9386], ["O", 0.7489, 0.1637, 0.9196], ["B", 0.2306, 0.9243, 0.602], ["B", 0.4431, 0.5437, 0.6881], ["O", 0.4489, 0.7827, 0.8105], ["O", 0.9569, 0.2782, 0.9316], ["O", 0.5392, 0.5988, 0.6221], ["O", 0.7132, 0.3929, 0.6803], ["Hf", 0.3837, 0.1192, 0.7699], ["O", 0.4761, 0.2477, 0.5574], ["O", 0.9407, 0.0788, 0.8187], ["O", 0.4837, 0.6677, 0.9513], ["Hf", 0.8253, 0.3773, 0.6297], ["Hf", 0.1395, 0.7053, 0.6215], ["O", 0.354, 0.5084, 0.6628], ["B", 0.5413, 0.5808, 0.9407], ["O", 0.4383, 0.9941, 0.526], ["Hf", 0.0544, 0.6439, 0.9207], ["O", 0.4423, 0.6372, 0.709], ["O", 0.4579, 0.9735, 0.9124], ["O", 0.2454, 0.0189, 0.5797], ["O", 0.6209, 0.3374, 0.8549], ["O", 0.4267, 0.6368, 0.8556], ["O", 0.8208, 0.3859, 0.4926], ["O", 0.7572, 0.9682, 0.6994], ["O", 0.1869, 0.2029, 0.6271], ["O", 0.9595, 0.6436, 0.7099], ["O", 0.9888, 0.102, 0.9058], ["O", 0.802, 0.204, 0.836], ["O", 0.7865, 0.2844, 0.5826], ["Hf", 0.4066, 0.9297, 0.6715], ["O", 0.1165, 0.9383, 0.8352], ["Hf", 0.0242, 0.5976, 0.8284], ["B", 0.1004, 0.6967, 0.5308], ["Hf", 0.806, 0.283, 0.7349], ["O", 0.0704, 0.2968, 0.555], ["O", 0.8071, 0.4352, 0.7574], ["B", 0.9079, 0.0838, 0.6367], ["B", 0.954, 0.5905, 0.6714], ["O", 0.9013, 0.9069, 0.8612], ["O", 0.1443, 0.7993, 0.5234], ["Hf", 0.9938, 0.8683, 0.5586], ["O", 0.3246, 0.2036, 0.9576], ["B", 0.0153, 0.3833, 0.5708], ["O", 0.745, 0.0333, 0.822], ["B", 0.16, 0.4757, 0.7802], ["Hf", 0.6269, 0.1961, 0.8277], ["O", 0.3604, 0.4005, 0.5779], ["O", 0.2082, 0.3911, 0.7599], ["O", 0.4054, 0.0848, 0.6348], ["Hf", 0.0828, 0.9363, 0.6995], ["B", 0.7943, 0.6408, 0.8808], ["O", 0.9203, 0.8673, 0.5031], ["B", 0.8554, 0.4885, 0.788], ["O", 0.2973, 0.2921, 0.8575], ["Hf", 0.9913, 0.9092, 0.799], ["O", 0.7217, 0.667, 0.7122], ["O", 0.8973, 0.3618, 0.9952], ["O", 0.2686, 0.64, 0.5967], ["O", 0.9241, 0.6943, 0.9566], ["O", 0.2931, 0.2155, 0.5499], ["B", 0.8297, 0.1177, 0.8063], ["O", 0.6025, 0.2904, 0.9402], ["O", 0.9107, 0.6565, 0.8744], ["O", 0.1122, 0.6193, 0.5006], ["B", 0.0101, 0.1777, 0.9352], ["Hf", 0.0641, 0.2801, 0.6584], ["O", 0.915, 0.8478, 0.7052], ["B", 0.8601, 0.9366, 0.6907], ["O", 0.856, 0.599, 0.7928], ["O", 0.7478, 0.7305, 0.8985], ["O", 0.314, 0.8728, 0.6222], ["B", 0.4073, 0.5568, 0.8835], ["O", 0.9932, 0.3807, 0.6151], ["Hf", 0.2984, 0.1599, 0.6717], ["Hf", 0.1283, 0.1473, 0.5663], ["Hf", 0.8441, 0.0655, 0.8812], ["B", 0.7359, 0.4366, 0.5129], ["Hf", 0.4116, 0.0935, 0.571], ["B", 0.8874, 0.3462, 0.9526], ["O", 0.5824, 0.1008, 0.7688], ["O", 0.3718, 0.8133, 0.7118], ["O", 0.1305, 0.7794, 0.6791], ["Hf", 0.6427, 0.2276, 0.5628], ["Hf", 0.5579, 0.3164, 0.6798], ["O", 0.4955, 0.2353, 0.7287], ["O", 0.3834, 0.0498, 0.7124], ["O", 0.6576, 0.2775, 0.7668], ["O", 0.936, 0.0025, 0.6671], ["B", 0.9774, 0.338, 0.8105], ["O", 0.6041, 0.2399, 0.6292], ["O", 0.6654, 0.1802, 0.7021], ["O", 0.6567, 0.1486, 0.5051], ["O", 0.4101, 0.9725, 0.7954], ["O", 0.1226, 0.6992, 0.8633], ["O", 0.6423, 0.3765, 0.5245], ["O", 0.5369, 0.4831, 0.6898], ["O", 0.5671, 0.092, 0.8709], ["O", 0.8137, 0.9563, 0.9368], ["O", 0.1078, 0.2471, 0.7232], ["O", 0.3832, 0.8889, 0.9734], ["O", 0.0246, 0.0289, 0.7499], ["B", 0.2054, 0.2995, 0.736], ["O", 0.8122, 0.1255, 0.7619], ["O", 0.298, 0.243, 0.7282], ["O", 0.389, 0.3175, 0.6601], ["B", 0.3584, 0.7073, 0.7212], ["O", 0.0468, 0.5923, 0.6476], ["O", 0.5623, 0.9429, 0.6611], ["B", 0.4677, 0.0625, 0.8858], ["O", 0.7432, 0.5467, 0.8716], ["O", 0.9016, 0.2871, 0.6806], ["O", 0.1224, 0.8594, 0.7527], ["O", 0.0566, 0.8204, 0.9215], ["B", 0.4747, 0.8824, 0.7928], ["O", 0.4456, 0.2168, 0.818], ["O", 0.8602, 0.5381, 0.6596], ["O", 0.9757, 0.4691, 0.55], ["O", 0.2035, 0.3821, 0.6688], ["O", 0.7276, 0.7011, 0.6182], ["B", 0.2914, 0.3106, 0.9562], ["O", 0.7145, 0.4882, 0.6058], ["O", 0.0585, 0.5039, 0.8889], ["O", 0.8235, 0.862, 0.7771], ["O", 0.2265, 0.1316, 0.7906], ["O", 0.0849, 0.5471, 0.7637], ["O", 0.3111, 0.5096, 0.8923], ["B", 0.6593, 0.1922, 0.9423], ["O", 0.9304, 0.4407, 0.8177], ["O", 0.6196, 0.1252, 0.9744]]}, "definitions": "The barrier for holes is the channel's valence edge less the insulator's, and that for electrons is the insulator's conduction edge less the channel's. By our own rule, the glass's valence edge passes over one filled level for every 20 anions, which in oxides usually puts it 0.2 to 0.7 eV under the highest, and with nitrogen can put it further. Its conduction edge passes over up to as many empty levels that are spread over fewer than ten atoms.", "run_times": ["r²SCAN and HSE06 on the channel's crystal in our DFT code (8 atoms): 52 s on 16 vCPUs (AMD EPYC).", "melt, quench and vibrations of the glass with PET-MAD, 6 runs (110 atoms): 899 to 1,088 s each on 4 vCPUs (Intel Xeon).", "r²SCAN relaxation of the glass in our DFT code, 6 runs (110 atoms): 247 to 1,365 s each on 16 vCPUs (AMD EPYC, Intel Xeon).", "levels of the glass in our DFT code, once with HSE06 and twice with dielectric-dependent PBE0, 6 runs (110 atoms): 320 to 625 s each on 16 vCPUs (AMD EPYC, Intel Xeon).", "melt and quench of the insulator on the channel with PET-MAD, 10 runs (265 atoms): 1,028 to 1,504 s each on 16 vCPUs (AMD EPYC).", "r²SCAN relaxation of the stack in our DFT code, 10 runs (265 atoms): 371 to 854 s each on 16 vCPUs (AMD EPYC, Intel Xeon)."]}